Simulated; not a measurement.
{"formula": "SrMgF4", "space_group": "Cmc2_1", "property": "quasiparticle band gap", "method": {"name": "G₀W₀ from r²SCAN, without phonons or spin–orbit coupling, but for the values that name the coupling", "program": "dft", "known_error": "In our tests on 11 crystals to which it gave over 7 eV, G₀W₀ from r²SCAN missed the measured band gap by 0.45 eV on average and by up to 0.9, and was too wide in all five oxides and too narrow in three of four fluorides."}, "notes": ["For the gap with spin–orbit coupling, each band edge is moved as the coupling moves it in r²SCAN.", "Excitons absorb light below this gap: in our calculations on halides by 0.1 eV in a network with a narrow gap, as in PbI₂, and by 0.5 to 2.3 eV where the gap is wide or the complexes are separate, as in NaCl, LiF and Cs₂TiBr₆.", "The DFT code gives the quasiparticle levels, and our own scripts extrapolate them in plane waves and k-points and interpolate them onto a denser mesh of k-points.", "Coordinates of k are in the reciprocal axes of the conventional cell."], "caution": "Some of these results are doubtful; see the notes after them.", "values": {"band_gap_eV": 11.68, "gap_type": "direct, or nearly so", "valence_top_at": "Γ", "conduction_bottom_at": "Γ", "least_direct_gap_eV": 11.68, "numerical_error_eV": 0.16, "quasiparticle_weight_at_valence_top": 0.82, "quasiparticle_weight_at_conduction_bottom": 0.9, "gap_between_the_same_states_in_r²SCAN_eV": 7.76, "gap_between_the_same_states_with_bare_exchange_eV": 19.1, "band_gap_with_spin_orbit_eV": 11.68, "least_direct_gap_with_spin_orbit_eV": 11.68}, "structure": {"cell": {"a": 3.942, "b": 14.403, "c": 5.61}, "sites": [["Sr", "4a", 0, 0.1578, 0], ["Mg", "4a", 0, 0.4156, 0.0532], ["F", "4a", 0, 0.0844, 0.5743], ["F", "4a", 0, 0.2984, 0.2457], ["F", "4a", 0, 0.3384, 0.7684], ["F", "4a", 0, 0.4659, 0.3888]], "relaxed_in": "r²SCAN", "starting_structure": "a measured one from the Crystallography Open Database"}, "ground_state": {"method": "r²SCAN", "program": "dft", "energy_above_hull_meV_per_atom": 18, "band_gap_eV": 7.75, "magnetic_order": "none"}, "notes_on_the_results": {"notes": ["Other k-points, in another valley or along a flat band, lie so near an edge in energy that whether the gap is direct is too close to tell. Taken at face value, the valence band is about as high at the zone-boundary point k = (0.5, 0.5, 0) as at Γ.", "In r²SCAN the valence-band top is at a point near k = (0.5, 0.46, 0.25), where G₀W₀'s band is too near its own top to tell which is higher.", "On 48 k-points, with the screening and the empty bands cut off at 100 eV, G₀W₀'s gap is an unconverged 10.89 eV. Extrapolating the mesh, from 32 and 48 points, changes that by 0.00 eV. Extrapolating the basis, by runs with harder PAW files and cutoffs of up to 260 eV on a coarser mesh, and by a remainder that is fitted to higher cutoffs in small cells, changes it by +0.79 eV. The numerical error is about ±0.16 eV, mostly from the basis.", "Leaving out phonons usually makes so wide a gap wider than the real one, but G₀W₀ itself can fall short here, and the two errors then partly cancel: against measured gaps with the phonons' narrowing removed, G₀W₀ from r²SCAN was 0.3 eV too narrow in MgO and 0.9 in LiF.", "Spin–orbit coupling changes r²SCAN's gap by under 0.02 eV."]}, "run_times": {"this_property": ["G₀W₀@r²SCAN quasiparticle energies with their ground state, 4 runs (12 atoms): from 7 s (2×2×2 k-mesh, 410 bands, 100 eV screening cutoff) to 45 s (32 k-points, 410 bands, 100 eV screening cutoff) on 4 vCPUs (AMD EPYC), summing to 1.9 min.", "G₀W₀@r²SCAN quasiparticle energies with their ground state, 2 runs (12 atoms): 29 s (48 k-points, 410 bands, 100 eV screening cutoff) and 47 s (2×2×2 k-mesh, 1,564 bands, 260 eV screening cutoff) on 16 vCPUs (AMD EPYC).", "r²SCAN single point with band energies, 2 runs (12 atoms, 60 k-points): 8 s (bands at 2 k-points) and 10 s (bands at 17 k-points) on 4 vCPUs (AMD EPYC).", "r²SCAN+SOC single point with band energies (12 atoms, 60 k-points, with a search for the band edges over many further k-points): 12 s on 16 vCPUs (AMD EPYC).", "Together these used 32 vCPU-minutes."]}}